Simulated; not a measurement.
{"formula": "Ca3SbN", "space_group": "Pm-3m", "property": "orbital make-up of the electronic states", "method": {"name": "r²SCAN, with Löwdin's projections of the states", "program": "our DFT code", "known_error": "In our tests on 61 crystals, our DFT code and VASP agreed within 0.05 eV on a centre and 1 point on a share nine times in ten, but another choice of orbitals often changes a share by 10 to 60% of itself, and typically moves a centre by 0.1 eV, or by 0.3 for an early metal's d and 0.7 for a metal's p."}, "notes": ["Our DFT code projects the states on free atoms' orbitals, made orthogonal by Löwdin's method, and our own script averages over energy, so counts and shares are approximate.", "A shell's centre is the mean energy of the middle 80% of its filled states, over all its element's atoms, and its marks are the means around their 10% and 90% points. Its count includes its share of the bonds, so a formally empty shell has one too.", "What a shell has below the lowest energy that is counted, as in the 2s bands of N, O and F, is left out, so its count can be short.", "Energies are from the valence-band top, and states are counted down to −12 eV, or −17 for Sb 5s. A shell may have gaps between its marks, so its centre is a mean and needn't be a level. Weight in a distant band can pull a mark far out, and the centre too.", "The shares of the highest filled and the lowest empty state are means over any states that are degenerate with them. Those within 0.3 eV can differ, since a flatter band nearby can outweigh that state.", "The rest of the states lies in shells that aren't named, such as most elements' outer s, or in no orbital, as between the atoms. Most metals' empty p shells aren't projected on, so their neighbours' counts and shares take in part of that weight.", "The empty d shell of Ca is projected on for the shares, and not for the counts.", "The d shell of Ca is wide enough to take in part of the neighbours' states, so its weight in the filled states can be too high.", "These states are calculated without spin–orbit coupling, which would split Sb 5p.", "The remaining notes are on the crystal's structure and ground state.", "With spin–orbit coupling a gap in r²SCAN is usually too narrow, so it needn't be nearer the real one than the gap without."], "caution": "The crystal's structure or ground state is in some doubt; see the notes after the results.", "values": {"filled_shells": {"Sb 5s": {"electrons_per_atom": 1.8, "centre_eV": -8.84, "lower_mark_eV": -9.1, "upper_mark_eV": -8.3}, "Sb 5p": {"electrons_per_atom": 4.9, "centre_eV": -1.99, "lower_mark_eV": -3.1, "upper_mark_eV": -1.2}, "N 2p": {"electrons_per_atom": 4.9, "centre_eV": -1.58, "lower_mark_eV": -2.7, "upper_mark_eV": -0.9}}, "shares_within_0.3_eV_of_the_valence_band_top_percent": {"N 2p": 54, "Sb 5p": 34, "Ca 3d": 10, "the rest": 3}, "shares_within_0.3_eV_of_the_conduction_band_bottom_percent": {"Ca 3d": 81, "Sb 5p": 3, "the rest": 16}, "shares_of_the_highest_filled_state_percent": {"N 2p": 54, "Sb 5p": 43, "the rest": 2}, "shares_of_the_lowest_empty_state_percent": {"Ca 3d": 84, "the rest": 16}}, "structure": {"cell": {"a": 4.846}, "sites": [["Ca", "3c", 0, 0.5, 0.5], ["Sb", "1a", 0, 0, 0], ["N", "1b", 0.5, 0.5, 0.5]], "relaxed_in": "r²SCAN", "starting_structure": "a calculated one from the Materials Project"}, "ground_state": {"method": "r²SCAN", "program": "our DFT code", "energy_above_hull_meV_per_atom": 0, "magnetic_order": "none"}, "notes_on_the_results": {"notes": ["The remaining notes are on the crystal's structure and ground state.", "Learned potentials relaxed some other structures of this formula and put them higher, and DFT didn't calculate them, so one may still be lower.", "Without spin–orbit coupling, a narrow gap in r²SCAN of a compound of Sb, Te, Hg or Tl can be too wide as well as too narrow."]}, "run_times": {"this_property": ["Our DFT code, r²SCAN single point with density of states, 2 runs (5 atoms, 6×6×6 k-mesh, 12×12×12 k-mesh for the density of states): 6 to 7 s each on 4 vCPUs (AMD EPYC).", "Of these, the runs added for the analysis of the shells (methods run: r²SCAN) used 24 vCPU-seconds.", "Of these, the runs added for the analysis of the band edges (methods run: r²SCAN) used 28 vCPU-seconds.", "A calculation may also rest on runs that weren't added for it."]}}